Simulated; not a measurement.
{"formula": "K2SbF5", "space_group": "Cmcm", "property": "refractive index and optical absorption", "method": {"name": "r²SCAN by independent particles, moved to HSE06's gap, without excitons, local fields, phonons or spin–orbit coupling", "program": "dft", "known_error": "In our tests on 54 crystals with direct gaps over 1.2 eV, it missed the refractive index measured below the gap by 3% on average, while Abbe numbers were about a quarter too high, and absorption near the edge was often only half the measured."}, "notes": ["If p, d or f levels of Sb form a band edge, spin–orbit coupling mixes them, which can shrink the spread between polarisations.", "The onsets rest on HSE06's gap, which is too narrow in such halides, and leave out excitons, which lower a real edge and so take back part of that error. In our tests on five, that gap lay from 1.5 eV under the measured edge of absorption to 0.3 above it.", "Coordinates of k are in the reciprocal axes of the conventional cell.", "The remaining notes are on the crystal's structure and ground state.", "The gap of a halide in r²SCAN is typically 25 to 35% too narrow, by our tests."], "values": {"refractive_index_at_long_wavelengths": 1.55, "electronic_permittivity": 2.4, "refractive_index_at_589_nm": 1.57, "refractive_index_at_589_nm_by_polarisation": {"along a": 1.59, "along b": 1.52, "along c": 1.59}, "birefringence_at_long_wavelengths": 0.06, "birefringence_at_589_nm": 0.067, "abbe_number": 43, "onset_of_direct_absorption_at_1_per_μm_eV": 6.23, "onset_above_band_gap_eV": 0.15, "onset_of_direct_absorption_at_10_per_μm_eV": 6.26, "direct_absorption_at_589_nm_per_μm": 0, "efficiency_of_an_ideal_solar_cell_0.5_μm_thick_by_direct_absorption_percent": 0.0}, "structure": {"cell": {"a": 6.225, "b": 13.275, "c": 6.55}, "sites": [["K", "4c", 0, 0.0612, 0.25], ["K", "4c", 0, 0.7441, 0.25], ["Sb", "4c", 0, 0.411, 0.25], ["F", "4c", 0, 0.2635, 0.25], ["F", "16h", 0.238, 0.381, 0.0337]], "relaxed_in": "r²SCAN", "starting_structure": "a measured one from the Crystallography Open Database"}, "ground_state": {"method": "r²SCAN", "program": "dft", "energy_above_hull_meV_per_atom": 0, "magnetic_order": "none"}, "notes_on_the_results": {"notes": ["Every transition is moved up by 0.79 eV, which makes the least direct gap 6.23 eV, as in HSE06. The band gap in HSE06 is 6.08 eV, and without phonons nothing is absorbed between the two.", "The transition across r²SCAN's least direct gap, at a point near k = (0, 1, 0.18), is allowed: its Kane energy 2|p|²/m is 1.62 eV, as a mean over polarisations (0.00 along a, 0.00 along b and 4.9 along c).", "Some polarisation reaches 1 per μm at 6.23 eV, and at 6.49 eV all of them do, a spread of 0.26 eV. By axis, it is first reached at 6.49 eV along a, 6.25 eV along b and 6.23 eV along c.", "Up to 13 eV, the mean ε₂, smoothed, has peaks of 2.3 at 6.4 eV, 3.5 at 7.6 eV, 1.7 at 9.6 eV and 1.7 at 11.6 eV."]}, "run_times": {"this_property": ["HSE06 single point with band energies (16 atoms, 3×3×3 k-mesh, bands at 9 k-points): 34 s on 16 vCPUs (AMD EPYC).", "r²SCAN single point with independent-particle optics, 2 runs (16 atoms, 72 k-points): 16 s (1 k-point for the optics, 34 empty bands) and 4.7 min (55 empty bands) on 4 vCPUs (AMD EPYC).", "Together these used 29 vCPU-minutes."]}}